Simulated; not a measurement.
{"formula": "TaFeRuGe", "space_group": "F-43m", "property": "magnetic moments under pressure", "method": {"name": "r²SCAN, from cells of slightly less and more volume with the shape and atoms relaxed, at 0 K", "program": "dft", "known_error": "In our tests of r²SCAN on three strongly magnetic metals, the net moment's fall with pressure was within 12% of the measured one in two of them, but three times too small in YFe₂, and in 29 crystals whose d ln m/d ln V was 1 or more, another meta-GGA found no magnetic order in half, and typically differed by a factor of two in the rest."}, "notes": ["The values leave out spin–orbit coupling.", "The remaining notes are on the crystal's structure and ground state.", "r²SCAN puts the magnetic metals Cr, Fe and Co too low in energy beside many of their compounds, so one that has been made can seem unstable, most of all where that element is among its competing phases.", "r²SCAN can give a metal moments that are too large, or that the real one lacks, and can choose the wrong order."], "caution": "The crystal's structure or ground state is in some doubt; see the notes after the results.", "values": {"log_moment_slope_with_log_volume": 2.1, "hydrostatic_bulk_modulus_GPa": 221}, "structure": {"cell": {"a": 6.077}, "sites": [["Ta", "4a", 0, 0, 0], ["Fe", "4c", 0.25, 0.25, 0.25], ["Ru", "4d", 0.75, 0.75, 0.75], ["Ge", "4b", 0.5, 0.5, 0.5]], "relaxed_in": "r²SCAN", "starting_structure": "a calculated one from the Open Quantum Materials Database"}, "ground_state": {"method": "r²SCAN", "program": "dft", "energy_above_hull_meV_per_atom": 102, "magnetic_order": "antiferromagnetic"}, "notes_on_the_results": {"notes": ["With 2% less and more volume (steps of 0.02 in ln V), and the shape and atoms relaxed, in the same magnetic order, the pressure changes by +4.64 and −4.20 GPa, which is a bulk modulus of 221 GPa.", "The integral of the spin density's size, which is 0.63 μB per atom, changes by −4.12% when squeezed and by +4.29% when stretched, so d ln m/d ln V is 2.10.", "The remaining notes are on the crystal's structure and ground state.", "In its magnetic order, a distortion strains the crystal by up to 1.2%, which is averaged out in the structure that is given."]}, "run_times": {"this_property": ["r²SCAN relaxation in a fixed cell, 5 runs (8 atoms, 768 k-points, spin-polarised, 1 step): 10 to 38 s each on 16 vCPUs, summing to 2.3 min."]}}